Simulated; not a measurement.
{"formula": "Ag2HfF6", "space_group": "P-62m", "property": "Seebeck coefficient against doping and temperature", "of": {"carriers": "electrons"}, "method": {"name": "Boltzmann equation at a constant relaxation time, on r²SCAN's bands with spin–orbit coupling", "program": "The DFT code and BoltzTraP2 26.3.1", "known_error": "In our only tests with gaps over 1 eV in r²SCAN, on three oxides and TiCoSb, whose gaps reach 2.2 eV, it fell short of all 14 measured coefficients, typically by a third."}, "notes": ["BoltzTraP2 interpolated the bands from 55 k-points that symmetry leaves distinct, and misses further points near the edges by about 1 meV.", "Each mass is that of one parabolic band with as many electrons and the same conductivity or Seebeck coefficient.", "The values without an axis are for grains of all orientations side by side.", "While one sign of carrier conducts, the coefficient depends on how the relaxation time changes with energy, and not on its length. The second set of values has scattering in proportion to the density of states, which in doped crystals missed measurements by more, nearly always falling short, and sometimes had the wrong sign.", "The highest power factor is sought among the dopings of 10¹⁷ to 10²¹ per cm³ that give the coefficient the carriers' own sign, and leave the Fermi level within 0.5 eV of the gap.", "Doping only moves the Fermi level in the static crystal's bands, which is crude at 10²¹ per cm³. Phonon drag and polarons are left out, and whether the crystal can be so doped or so heated isn't calculated.", "The remaining notes are on the crystal's structure and ground state.", "r²SCAN puts Cu's and Ag's filled d levels too high, so such a compound's gap is typically 1 to 2 eV too narrow, and can close.", "With spin–orbit coupling a gap in r²SCAN is usually too narrow, so it needn't be nearer the real one than the gap without."], "caution": "Some of these results are doubtful; see the notes after them.", "structure": {"cell": {"a": 6.143, "c": 3.411}, "sites": [["Ag", "2c", "1/3", "2/3", 0], ["Hf", "1b", 0, 0, 0.5], ["F", "3f", 0.2279, 0, 0], ["F", "3g", 0.664, 0, 0.5]], "relaxed_in": "r²SCAN", "starting_structure": "a calculated one, made by putting other elements into a structure from the Materials Project or the Crystallography Open Database and relaxing it with the learned potential PET-OMat"}, "values": {"net_doping_per_cm3": [1e+18, 1e+19, 1e+20, 1e+21], "seebeck_coefficient_microvolt_per_K": {"300 K": [-417, -225, -75, null], "600 K": [-507, -312, -134, null], "900 K": [-561, -364, -178, null]}, "seebeck_coefficient_with_scattering_by_density_of_states_microvolt_per_K": {"300 K": [-367, -182, -50, null], "600 K": [-459, -265, -97, null], "900 K": [-512, -315, -135, null]}, "seebeck_coefficient_by_axis_microvolt_per_K": {"a": {"300 K": [-417, -225, -75, null], "600 K": [-508, -312, -134, null], "900 K": [-561, -364, -178, null]}, "c": {"300 K": [-417, -225, -75, null], "600 K": [-507, -311, -134, null], "900 K": [-560, -363, -177, null]}}, "conductivity_over_relaxation_time_1e18_per_ohm_m_s": {"300 K": [0.05, 0.5, 4.9, null], "600 K": [0.049, 0.49, 4.8, null], "900 K": [0.048, 0.48, 4.7, null]}, "conductivity_over_relaxation_time_by_axis_1e18_per_ohm_m_s": {"a": {"300 K": [0.051, 0.51, 5.0, null], "600 K": [0.05, 0.5, 4.9, null], "900 K": [0.049, 0.49, 4.8, null]}, "c": {"300 K": [0.048, 0.48, 4.6, null], "600 K": [0.047, 0.47, 4.5, null], "900 K": [0.046, 0.45, 4.4, null]}}, "fermi_level_above_the_conduction_band_bottom_eV": {"300 K": [-0.06, 0.01, 0.14, null], "600 K": [-0.17, -0.05, 0.12, null], "900 K": [-0.31, -0.13, 0.09, null]}, "conductivity_mass_in_electron_masses": {"300 K": [0.56, 0.56, 0.58, null], "600 K": [0.57, 0.58, 0.59, null], "900 K": [0.59, 0.59, 0.6, null]}, "seebeck_mass_in_electron_masses": {"300 K": [0.55, 0.55, 0.56, null], "600 K": [0.56, 0.56, 0.56, null], "900 K": [0.56, 0.56, 0.57, null]}, "highest_power_factor_over_relaxation_time_1e10_W_per_m_K2_s": {"300 K": 3.1, "600 K": 8.6, "900 K": 16}, "doping_at_that_power_factor_per_cm3": {"300 K": 4e+19, "600 K": 1e+20, "900 K": 2e+20}, "seebeck_coefficient_at_that_power_factor_microvolt_per_K": {"300 K": -128, "600 K": -134, "900 K": -135}, "gap_of_these_bands_eV": 2.81}, "ground_state": {"method": "r²SCAN", "program": "dft", "energy_above_hull_meV_per_atom": 15, "magnetic_order": "none"}, "notes_on_the_results": {"notes": ["The bands have a gap of 2.81 eV, against a gap of 3.02 eV without spin–orbit coupling.", "Within 0.3 eV of their bottom, the conduction bands have minima at Γ (one valley).", "A null Seebeck coefficient at one doping is where the Fermi level would lie over 0.5 eV beyond the gap, which wasn't calculated.", "The remaining notes are on the crystal's structure and ground state.", "The crystal lies 15 meV per atom above another structure of this formula, one built by analogy with a form of K₂HfF₆, in space group C2/c."]}, "run_times": {"this_property": ["r²SCAN+SOC single point with band energies, 2 runs (9 atoms, 112 k-points): 10 s (bands at 42 k-points) and 11 s (bands at 45 k-points) on 16 vCPUs (Intel Xeon).", "BoltzTraP2, band interpolation and Boltzmann transport (9 atoms, 22 bands, 55 irreducible k-points): 10 s on 4 vCPUs (AMD EPYC).", "BoltzTraP2, band interpolation and search for valleys (9 atoms, 22 bands, 55 irreducible k-points): 3 s on 4 vCPUs (AMD EPYC).", "Together these used 6.5 vCPU-minutes."]}}